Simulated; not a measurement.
{"formula": "Ba4AgTa3O12", "space_group": "Im-3m", "property": "relaxed structure and formation energy", "method": {"name": "r²SCAN", "program": "dft", "known_error": "On oxides and halides in our tests, it missed measured formation enthalpies by 0.07 eV per atom and volumes by 1% on average. Its competing phases and elements may have used any of our builds. Put on one zero, their energies agreed within 0.13 meV per atom in nine of ten, but about one magnetic run in fifty ended in another state."}, "notes": ["A learned potential took the relaxation's first steps, and DFT finished it. No distortion of lower symmetry was looked for, except any that an order of spins or orbitals brings, so the crystal may be unstable against one.", "The values with spin–orbit coupling rest on a further run, with no atom moved. All the others leave it out.", "The hull is built from a list of measured and predicted phases of these elements, in the same method. Most of those were relaxed by a learned potential and then loosely by DFT, which in a few left the potential's cell as it was.", "In our tests the cohesive energies of 22 transition metals missed by 0.4 eV per atom on average, and a compound carries its elements' errors in proportion.", "A label such as O1 counts that element's sites, in the structure's order.", "The formation energy is relative to fcc Ag, bcc Ba, bcc Ta and O₂ molecules.", "Our list of phases has no other structure of this formula, so none was compared.", "r²SCAN puts Cu's and Ag's filled d levels too high, so such a compound's gap is typically 0.8 to 1.5 eV too narrow, and can close.", "With spin–orbit coupling a gap in r²SCAN is usually too narrow, so it needn't be nearer the real one than the gap without."], "caution": "Some of these results are doubtful; see the notes after them.", "values": {"formation_energy_eV_per_atom": -2.989, "energy_above_hull_meV_per_atom": 82, "cohesive_energy_eV_per_atom": 6.44, "band_gap_eV": 1.18, "density_g_per_cm3": 7.93, "volume_Å3_per_atom": 14.57, "magnetic_order": "none", "formation_energy_with_spin_orbit_eV_per_atom": -2.987, "band_gap_with_spin_orbit_eV": 1.06, "dimensions_of_bonding": 3, "is_polar": false, "nearest_neighbours_Å": {"Ta–O": 1.88, "Ag–O": 2.3, "Ba–O": 2.95}, "neighbours": {"Ag": "6 O at 2.30 Å [AgO₆ octahedron]", "Ba": "12 O (6 at 2.95 and 6 at 2.96 Å) [BaO₁₂ cuboctahedron]", "Ta": "6 O (2 at 1.88 and 4 at 2.09 Å) [TaO₆ octahedron, uneven bonds]", "O1": "2 Ta at 2.09 Å (180° apart) and 4 Ba at 2.95 Å", "O2": "1 Ta at 1.88 Å, 1 Ag at 2.30 Å (Ta–O–Ag 180°) and 4 Ba at 2.96 Å"}, "shortest_distances_of_other_pairs_Å": {"Ag–Ba": 3.62, "Ba–Ta": 3.62}, "lowest_mixture_of_other_formulas": [{"formula": "Ba5Ta4O15", "space_group": "P-3m1", "share_of_atoms": 0.9, "formation_energy_eV_per_atom": -3.315, "structure_is_from": "the Materials Project"}, {"formula": "BaAg6O4", "space_group": "Pnna", "share_of_atoms": 0.069, "formation_energy_eV_per_atom": -0.687, "structure_is_from": "the Materials Project"}, {"formula": "BaAgO2", "space_group": "P4/mmm", "share_of_atoms": 0.025, "formation_energy_eV_per_atom": -1.62, "structure_is_from": "the Materials Project"}, {"formula": "Ag", "share_of_atoms": 0.006}], "energy_above_that_mixture_meV_per_atom": 82}, "structure": {"cell": {"a": 8.354}, "sites": [["Ag", "2a", 0, 0, 0], ["Ba", "8c", 0.25, 0.25, 0.25], ["Ta", "6b", 0, 0.5, 0.5], ["O", "12d", 0.25, 0, 0.5], ["O", "12e", 0.275, 0, 0]], "relaxed_in": "r²SCAN", "before_relaxation": {"source": "a calculated one from the Alexandria database", "space_group": "Im-3m", "cell": {"a": 8.445}, "sites": [["Ag", "2a", 0, 0, 0], ["Ba", "8c", 0.25, 0.25, 0.25], ["Ta", "6b", 0, 0.5, 0.5], ["O", "12d", 0.25, 0, 0.5], ["O", "12e", 0.2753, 0, 0]]}}, "notes_on_the_results": {"notes": ["Through its 6 O, Ag shares faces with 8 Ba, and corners with 6 Ta. Through its 12 O, Ba shares faces with 2 Ag, 6 Ba and 6 Ta, and corners with 12 Ba. Through its 6 O, Ta shares faces with 8 Ba, and corners with 2 Ag and 4 Ta (Ta–O–Ta 180°).", "No moments survive from a start with parallel spins.", "Whether the band gap is direct is left open, since the calculated cell is nearly 4 copies of a smaller one, whose bands it folds together."]}, "run_times": {"relaxation_and_ground_state": ["The learned potential PET-MAD, first guess at the structure, which DFT may not use (20 atoms): 14 s on 4 vCPUs (AMD EPYC).", "r²SCAN single point, 3 runs (20 atoms): from 7 s (3×3×3 k-mesh) to 14 s (32 k-points, spin-polarised) on 4 vCPUs (AMD EPYC), summing to 31 s.", "r²SCAN relaxation (20 atoms, 32 k-points, 4 steps): 13 s on 4 vCPUs (AMD EPYC).", "r²SCAN single point with band energies, 2 runs (20 atoms, 32 k-points): 10 s (bands at 7 k-points) and 13 s (bands at 20 k-points) on 4 vCPUs (AMD EPYC).", "r²SCAN+SOC single point with band energies, 2 runs (20 atoms, 3×3×3 k-mesh): 10 s (bands at 9 k-points) and 10 s (with a search for the band edges over many further k-points) on 16 vCPUs (AMD EPYC).", "Together these used 11 vCPU-minutes."]}}